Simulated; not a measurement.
{"formula": "MgHgCd2S4", "space_group": "I-42m", "property": "self-trapping of a carrier as a small polaron", "of": {"carrier": "hole"}, "method": {"name": "r²SCAN+rVV10 supercell at one k-point, searched from several distortions in PBEsol, with the carrier's self-interaction avoided by taking its energy from an orbital of the distorted, neutral cell and its forces from a run with a twentieth of it, and corrected for the cell's size", "program": "VASP 6.6.1, with our DFT code for the permittivities, and pydefect 0.10.1 for the correction", "known_error": "In 34 cases in oxides and halides, of which only three were free holes, it agreed with measurement on whether a carrier traps itself."}, "notes": ["A starting distortion around a single atom was calculated for S, and for no other element.", "The values leave out spin–orbit coupling.", "The remaining notes are on the crystal's structure and ground state.", "The gap in r²SCAN+rVV10 is typically 20 to 30% too narrow, by our tests."], "structure": {"cell": {"a": 5.8, "c": 11.644}, "sites": [["Mg", "2a", 0, 0, 0], ["Hg", "2b", 0, 0, 0.5], ["Cd", "4d", 0, 0.5, 0.25], ["S", "8i", 0.2409, 0.2409, 0.1227]], "relaxed_in": "r²SCAN+rVV10", "starting_structure": "a calculated one from the Alexandria database"}, "values": {"trapping_energy_eV": 0.0}, "ground_state": {"method": "r²SCAN+rVV10", "program": "our DFT code", "energy_above_hull_meV_per_atom": 29, "magnetic_order": "none"}, "notes_on_the_results": {"notes": ["The supercell has 48 atoms, and its images lie 10.9 Å apart. In that cell, at one mean-value k-point, away from Γ, VASP relaxed two starting distortions with PBEsol, in which none bound the hole, and then the likeliest that hadn't stayed localised with r²SCAN+rVV10. In r²SCAN+rVV10, at that k-point, the undistorted cell's highest filled orbital is 76% on S, 11% on Hg and 11% on Cd, counting only what lies within spheres about the atoms. The hole's level is the energy of the highest filled orbital of the distorted, neutral cell.", "A localised hole is only metastable, and costs 0.23 eV more than a free one at the valence-band top. So the trapping energy is given as 0. Its level lies 0.58 eV above that edge, and the distortion costs 0.81 eV.", "63% of its orbital is on one S. The S's bond to Mg, of 2.43 Å, lengthens by 0.04 Å, its 2 bonds to Cd, of 2.53 Å, lengthen by 0.03 Å, and its bond to Hg, of 2.56 Å, lengthens by 0.84 Å. The S moves 0.39 Å relative to those neighbours.", "These energies already include pydefect's correction for the cell's small size, mostly for the ions' polarisation beyond it. It lowers the hole's energy by 0.18 eV and deepens its level by 0.33 eV, but those parts depend on the supercell, and only the totals belong to the crystal. The correction uses a high-frequency permittivity of 5.5, and a static permittivity of 9.7 to 10.7 by axis."]}, "run_times": {"this_property": ["Our DFT code, r²SCAN single point, 2 runs (8 atoms): 6 s (75 k-points) and 14 s (200 k-points) on 4 vCPUs (Intel Xeon 6975P-C).", "Our DFT code, r²SCAN single point with band energies, 2 runs (8 atoms, 75 k-points): 8 s (bands at 3 k-points) and 12 s (bands at 49 k-points) on 4 vCPUs.", "Our DFT code, r²SCAN DFPT Γ-point phonons, permittivity and Born charges with their ground state (8 atoms, 75 k-points, further k-points of its own for the field's response): 33 s on 16 vCPUs (AMD EPYC).", "pydefect, finite-size charge corrections, 3 runs: 3 to 5 s each on 4 vCPUs, summing to 11 s."]}}